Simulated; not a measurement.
{"formula": "FeB", "space_group": "Pnma", "property": "pair of antisites", "of": {"defect": "B and Fe on each other's sites", "ends_as": "another defect, in which an exchanged atom lies far from the site that it was given", "charge": 0}, "method": {"name": "r²SCAN supercell, relaxed in a fixed cell", "program": "dft", "known_error": "It wasn't checked against measurement; in seven tests a larger cell changed it by up to 0.34 eV, and may change it by more where the two atoms aren't neighbours or leave their sites."}, "notes": ["Those differ slightly, which adds to the error of any difference between the runs, and can by itself fail a check.", "Two nearby atoms of unlike elements, from among B and Fe, were exchanged in an antiferromagnetic supercell of 96 atoms that repeats every 8.6 Å, and all atoms were relaxed in the fixed cell.", "The remaining notes are on the crystal's structure and ground state.", "A real form can lie above another if it is made at high pressure or temperature. DFT can also misrank two forms, as r²SCAN puts rutile above anatase, and hcp Co above bcc.", "r²SCAN puts the magnetic metals Cr, Fe and Co too low in energy beside many of their compounds, so one that has been made can seem unstable, most of all where that element is among its competing phases.", "r²SCAN can give a metal moments that are too large, or that the real one lacks, and can choose the wrong order."], "caution": "The crystal's structure or ground state is in some doubt; see the notes after the results.", "structure": {"cell": {"a": 5.488, "b": 2.926, "c": 4.05}, "sites": [["Fe", "4c", 0.1806, 0.25, 0.1207], ["B", "4c", 0.0357, 0.25, 0.6155]], "relaxed_in": "r²SCAN", "starting_structure": "a measured one from the Crystallography Open Database"}, "values": {"energy_to_exchange_two_nearby_atoms_eV": 3.93}, "ground_state": {"method": "r²SCAN", "program": "dft", "energy_above_hull_meV_per_atom": 20, "magnetic_order": "antiferromagnetic"}, "notes_on_the_results": {"notes": ["The cheapest pair that stays exchanged is B–Fe (2.18 Å), whose exchange takes 3.93 eV.", "The exchanged Fe ends 1.0 Å and the exchanged B ends 1.0 Å from the site that it was given, so the energy is that of what the swap turns into, and not of a plain pair of antisites. The distances that shorten by 0.4 Å or more, to under 3.6 Å, are 2 B–Fe from 2.65 to 2.03 Å, 1 B–Fe from 3.01 to 2.09 Å, 1 B–B from 2.17 to 1.77 Å, 1 B–Fe from 2.94 to 2.28 Å, 1 Fe–Fe from 3.63 to 3.05 Å, 2 Fe–Fe from 3.65 to 3.20 Å and 11 more, which may include new bonds. Besides, 1 B and 1 Fe move by 1.0 Å.", "The exchanged atoms' moments: Fe −2.6 μB, against −2.2 on its own site. Each is counted in a sphere whose size follows the atom's shortest bond, so part of a change can come from that. It has a net moment of 0.07 μB.", "A learned potential (PET-OMat) finds that B–Fe (2.18 Å) goes back, so DFT started that pair from the undistorted crystal. Also relaxed: B–Fe (2.21 Å), 0.21 eV higher; B–Fe (2.14 Å), 1.08 eV higher; B–Fe (3.69 Å) from a pushed guess, 2.08 eV higher; B–Fe (3.65 Å), 2.15 eV higher; B–Fe (4.16 Å) from a pushed guess, 2.21 eV higher; B–Fe (3.69 Å) from its first guess, 2.27 eV higher; B–Fe (4.16 Å) from its first guess, 2.65 eV higher. Part of that comparison is only on the relaxation's coarser k-points. B–Fe (2.11 Å), B–Fe (2.17 Å), another B–Fe (2.17 Å), another B–Fe (2.18 Å) and a third B–Fe (2.17 Å) don't count, since on relaxing one of the two atoms goes back to its own site. A further pair was relaxed only with that potential, which puts B–Fe (2.16 Å) higher, though it can misrank them.", "The remaining notes are on the crystal's structure and ground state.", "The crystal lies 20 meV per atom above another structure of this formula, one from the Materials Project in space group Cmcm.", "In its magnetic order, a distortion strains the crystal by up to 0.3% and shifts atoms by up to 0.04 Å, which is averaged out in the structure that is given."]}, "run_times": {"this_property": ["The learned potential PET-OMat, relaxations of a supercell with an antisite pair, 2 runs (96 atoms): 43 s (3 defect positions) and 50 s (9 defect positions) on 16 vCPUs (Intel Xeon).", "r²SCAN relaxation in a fixed cell, 14 runs (96 atoms, 24 k-points, spin-polarised): from 3.0 min (6 steps) to 15 min (14 steps) on 16 vCPUs (AMD EPYC), summing to 1.9 h.", "r²SCAN single point, 12 runs (spin-polarised): from 16 s (16 atoms, 144 k-points) to 4.3 min (96 atoms, 24 k-points) on 16 vCPUs, summing to 35 min.", "r²SCAN single point, 4 runs (96 atoms, 192 k-points, spin-polarised): 10 to 13 min each on 32 vCPUs (AMD EPYC), summing to 47 min.", "r²SCAN single point, with its SCF unconverged, 3 runs (96 atoms, 24 k-points, spin-polarised): 50 to 56 min each on 16 vCPUs (AMD EPYC), summing to 2.6 h.", "r²SCAN single point, 3 runs (96 atoms, 24 k-points, spin-polarised): 62 min to 1.7 h each on 32 vCPUs (Intel Xeon), summing to 3.9 h.", "r²SCAN relaxation in a fixed cell (96 atoms, 24 k-points, spin-polarised, 19 steps): 2.7 h on 16 vCPUs (AMD EPYC).", "Together these used 277 vCPU-hours.", "Its runs, timed or not, include those on the perfect crystal."]}}